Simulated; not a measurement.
{"material": "amorphous Ge₃₇S₃₈Te₂₅", "family": "selector and phase-change alloys", "design": {"base": "Te", "second": "S", "second_percent": 38, "third": "Ge", "third_percent": 37, "fourth": null, "fourth_percent": 0}, "nominal_atomic_percent": {"Ge": 37.0, "S": 38.0, "Te": 25.0}, "method": "A learned potential (a NEP) cooled 6 melts of about 100 atoms (starting temperature 1200 K) at 0.7 K/ps, under 0.3 GPa, and another, PET-MAD, annealed them. r²SCAN+rVV10 then relaxed each glass's atoms and volume at 0 K. The melts were cooled under a load, which was chosen to bring six trial glasses near their measured densities. So fast a quench leaves more disorder than a real glass has, and the composition may really crystallise or unmix. VASP then calculated the cells in r²SCAN+rVV10 at one k-point, without spin. A cell counts as relaxed if no force is over 0.15 eV/Å. A learned potential proposes how the ions follow a strain or a field, and directions in which it slides are pinned. That can leave one cell's modulus a fifth too high. The moduli are Voigt's averages, an upper bound. Neighbours are counted within 0.4 Å of the sum of their covalent radii but not across four-membered rings, and their means are over the atoms. The mean bond length averages each kind of bond's median. The formation energy is from the elements' crystals and molecules, whose runs had their own cutoff and k-meshes, with no correction. The electrons' responses are plain r²SCAN's. The spectrum is of independent electrons on a finer mesh, with the empty bands raised by HSE06's shift. Tauc's line is fitted where α is 100,000 to 400,000 per cm. The index is at 1550 nm, from that spectrum alone. The index leaves out the defects' absorption, below the Tauc gap or under 0.25 eV in r²SCAN. A nearly gapless cell's index can be a fifth from the others'.", "check_against_measurements": {"summary": "Against measurements on chalcogenide films and glasses, this method's mean error, and its root-mean-square error in a change, were: density 3% low and 4% (32 cases, and 1 with no value); Young's modulus 14% low and 20% (32 cases); index 7% high and 11% (18 cases); dielectric constant κ 4% high and 24% (8 cases, and 2 with no value); Tauc gap 22% low and 29% (27 cases). Over amorphous materials of all sorts, they were 1% high and 2% for 50 bond lengths, and 1% high and 13% for 53 coordination numbers. Between like materials the Tauc gap did no better than predicting no change. There were too few cases to judge dielectric constant κ. No formation energy or thermal conductivity was compared.", "properties": {"density": {"bar": "met", "least_change_taken_as_resolved": "10%"}, "Young's modulus": {"bar": "missed, with an error in a change of 20%, against a bar of 13% and 44% for predicting no change", "least_change_taken_as_resolved": "22%"}, "refractive index": {"bar": "missed, with an error in a change of 11%, against a bar of 3.5% and 22% for predicting no change", "least_change_taken_as_resolved": "13%"}, "mean bond length": {"bar": "missed, with an error in a change of 2.7% among films, against a bar of 2% and 22% for predicting no change", "least_change_taken_as_resolved": "4%"}, "mean coordination number": {"bar": "missed, with an error in a change of 13% (15% among films), against a bar of 10% and 69% for predicting no change", "least_change_taken_as_resolved": "17%"}}, "failed": {"Tauc gap, between like materials": "an error in a change of 29%, against a bar of 9% and 24% for predicting no change"}}, "remarks": ["Tauc's line is fitted to the cells' mean r²SCAN spectrum of independent electrons, raised by that much, where α is 100,000 to 400,000 cm⁻¹."], "density_g_per_cm3": {"mean": 4.087, "standard_error": 0.029, "cells": 6}, "youngs_modulus_gpa": {"mean": 23.877, "standard_error": 1.041, "cells": 6}, "refractive_index": {"mean": 3.076, "standard_error": 0.097, "cells": 4}, "static_dielectric_constant": {"mean": 13.34, "standard_error": 0.892, "cells": 4}, "tauc_gap_ev": {"mean": 0.845, "standard_error": 0.08, "cells": 4}, "mean_coordination": {"mean": 2.747, "standard_error": 0.01, "cells": 6}, "mean_bond_length_angstrom": {"mean": 2.412, "standard_error": 0.005, "cells": 6}, "formation_energy_ev_per_atom": {"mean": -0.136, "standard_error": 0.001, "cells": 6}, "reuss_lower_bound_on_youngs_modulus_gpa": 21.343, "neighbours": {"Ge": {"Ge": {"number": 0.396, "median_distance_angstrom": 2.518}, "S": {"number": 2.149, "median_distance_angstrom": 2.25}, "Te": {"number": 1.212, "median_distance_angstrom": 2.634}}, "S": {"Ge": {"number": 2.092, "median_distance_angstrom": 2.25}}, "Te": {"Ge": {"number": 1.793, "median_distance_angstrom": 2.634}, "Te": {"number": 0.453, "median_distance_angstrom": 2.788}}}, "spectrum": {"note": "Near and below the gap it includes the defect states that so fast a quench leaves.", "photon_energy_ev": [0.3, 0.8, 1.3, 1.8, 2.3, 2.8, 3.3, 3.8], "epsilon_2": [0.0, 0.239, 1.592, 3.728, 5.438, 5.995, 6.977, 7.627]}, "notes_on_the_results": {"remarks": ["HSE06's highest filled and lowest empty levels at Γ, which may be a defect's, lie 1.20, 0.93, 0.82, 1.14 eV apart in the cells. It puts the six levels on each side of the gap 0.42 eV further apart, on average, than r²SCAN does.", "The cells' own indices are 2.912, 3.058, 3.339, 2.977, and those cells' mean density is 4.094 g/cm³."]}, "run_times": ["melt and quench on a learned NEP in LAMMPS, and an anneal on PET-MAD-S 1.6, 6 runs (100 atoms): 903 to 1,289 s each on 4 vCPUs (AMD EPYC).", "r²SCAN+rVV10 relaxation in VASP, 6 runs (100 atoms): 418 to 1,267 s each on 16 vCPUs (AMD EPYC, Intel Xeon).", "r²SCAN response to a field in VASP, 4 runs (100 atoms): 1,614 to 3,331 s each on 16 vCPUs (AMD EPYC, Intel Xeon).", "r²SCAN+rVV10 force constants in VASP, 4 runs (100 atoms): 470 to 855 s each on 16 vCPUs (AMD EPYC, Intel Xeon).", "r²SCAN+rVV10 elastic constants in VASP, 6 runs (100 atoms): 928 to 1,138 s each on 16 vCPUs (AMD EPYC, Intel Xeon).", "HSE06 levels in VASP, 4 runs (100 atoms): 163 to 200 s each on 16 vCPUs (AMD EPYC, Intel Xeon).", "r²SCAN optical spectrum in VASP, 4 runs (100 atoms): 415 to 854 s each on 16 vCPUs (AMD EPYC, Intel Xeon)."]}